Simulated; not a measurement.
{"formula": "Cs3RbNp2Te6", "space_group": "C2/m", "property": "band gap", "method": {"name": "HSE06, without phonons or spin–orbit coupling", "program": "dft", "known_error": "We have no test on such magnets, and in our tests on four magnetic dioxides of actinides HSE06 missed the measured gap by 0.3 eV on average."}, "notes": ["Whether the gap is direct is judged in the zone of the magnetic cell, which is twice as large as the crystal's primitive cell and folds its bands.", "Spin–orbit coupling, which is left out, splits a partly filled f shell, and may change this gap markedly.", "The remaining notes are on the crystal's structure and ground state.", "A partly filled 5f shell has several states in r²SCAN, and a calculation can end in one that is up to 0.1 eV per atom above the lowest, with another gap and another ranking of the magnetic orders.", "The ground state's moments on neptunium are the spins alone, without the orbital moments that spin–orbit coupling brings. The real moments on neptunium, and their order, may be quite different, or they may vanish.", "r²SCAN+rVV10 can choose the wrong magnetic order, or give one to a crystal that really has none."], "caution": "The crystal's structure or ground state is in some doubt; see the notes after the results.", "values": {"band_gap_eV": 1.0, "gap_type": "indirect, but nearly direct", "least_direct_gap_eV": 1.02, "band_gap_with_spin_orbit_eV": null}, "structure": {"cell": {"a": 22.111, "b": 4.653, "c": 10.509, "beta": 107.94}, "sites": [["Cs", "2a", 0, 0, 0], ["Cs", "4i", 0.3485, 0, 0.667], ["Rb", "2c", 0, 0, 0.5], ["Np", "4i", 0.3282, 0, 0.1635], ["Te", "4i", 0.1752, 0, 0.644], ["Te", "4i", 0.1803, 0, 0.0467], ["Te", "4i", 0.4664, 0, 0.2362]], "relaxed_in": "r²SCAN+rVV10", "starting_structure": "a calculated one from the Alexandria database"}, "ground_state": {"method": "r²SCAN+rVV10", "program": "dft", "energy_above_hull_meV_per_atom": 61, "band_gap_eV": 0.52, "band_gap_with_spin_orbit_eV": 0.36, "magnetic_order": "antiferromagnetic"}, "notes_on_the_results": {"notes": ["HSE06 with spin–orbit coupling isn't set up here for magnets. The change that the coupling makes in r²SCAN+rVV10 would leave a gap of 0.84 eV, but what it does to this partly filled shell there needn't hold in HSE06.", "The remaining notes are on the crystal's structure and ground state.", "Against the structure on which the magnetic orders were first compared, the lowest one's relaxation strains the crystal by up to 1.3%.", "The ground state's band edges weren't searched for again with spin–orbit coupling, so its gap with that may be too wide."]}, "run_times": {"this_property": ["HSE06 single point with band energies, with its SCF unconverged (24 atoms, 6 k-points, bands at 6 k-points, spin-polarised): 3.4 min on 32 vCPUs (Intel Xeon).", "HSE06 single point with band energies, 2 runs (24 atoms, 6 k-points, bands at 6 k-points, spin-polarised): 46 to 72 min each on 32 vCPUs (Intel Xeon).", "PBEsol+U single point, 2 runs (24 atoms, 4 k-points, spin-polarised): 52 s to 20 min each on 4 vCPUs (Intel Xeon).", "PBEsol+U search for the lowest filling of the orbitals (24 atoms, 4 k-points, spin-polarised, light settings): 20 min on 4 vCPUs (Intel Xeon).", "Together these used 68 vCPU-hours."]}}